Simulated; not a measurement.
{"formula": "KCeCuCl6", "space_group": "C2/c", "property": "Bader charges", "method": {"name": "r²SCAN+rVV10, with Bader's analysis of the density", "program": "our DFT code", "known_error": "In our tests on over 100 crystals, our DFT code's and VASP's mean charges of an element differed by 0.01 e in the median, and by about 0.3 e at most, in perchlorates, where our DFT code's match a calculation with all the electrons."}, "notes": ["A Bader charge is not an oxidation state: in a salt it's usually smaller, and in an alloy it also counts how the atoms share the space.", "Our own script averages the atoms' charges, and gives any maximum of the density on a bond between two like atoms of a non-metal or metalloid to those atoms.", "Electrons between the atoms, as in an electride, count as an atom's unless the density has a maximum there.", "The remaining notes are on the crystal's structure and ground state.", "r²SCAN leaves the 4f electron of trivalent Ce at the Fermi level, which can make an insulator a metal. A partly filled 4f shell has several states in r²SCAN, and a calculation can end in one that is up to 0.1 eV per atom above the lowest. r²SCAN binds monovalent Cu in halides too weakly against divalent Cu and the metal, by 0.3 to 0.5 eV for each Cu atom in our tests against measurement. So it makes the real CuCl, CuBr and CuI unstable, and halides with less Cu too stable.", "Without a U, r²SCAN+rVV10 can turn an insulating oxide or halide with moments into a metal.", "r²SCAN+rVV10 can give a metal moments that are too large, or that the real one lacks, and can choose the wrong order."], "values": {"mean_charges_e": {"K": 0.87, "Ce": 2.16, "Cu": 0.96, "Cl": -0.67}, "mean_basin_volumes_Å3": {"K": 21.7, "Ce": 19.1, "Cu": 11.4, "Cl": 33.6}}, "structure": {"cell": {"a": 6.933, "b": 11.196, "c": 13.445, "beta": 93.9}, "sites": [["K", "4a", 0, 0, 0], ["Ce", "4e", 0, 0.3367, 0.25], ["Cu", "4e", 0, 0.6778, 0.25], ["Cl", "8f", 0.1268, 0.4705, 0.8616], ["Cl", "8f", 0.1668, 0.1755, 0.8491], ["Cl", "8f", 0.1916, 0.1868, 0.3723]], "relaxed_in": "r²SCAN+rVV10", "starting_structure": "a calculated one from the Alexandria database"}, "ground_state": {"method": "r²SCAN+rVV10", "program": "our DFT code", "energy_above_hull_meV_per_atom": 78, "magnetic_order": "ferrimagnetic", "kind_of_order_is_decided_in_this_method": false}, "notes_on_the_results": {"notes": ["The basins leave out 2% of the cell, where the density is under 0.001 electrons per bohr³.", "The remaining notes are on the crystal's structure and ground state.", "The crystal's relaxation began in space group P-31c with 18 atoms in the primitive cell, and didn't keep that symmetry.", "The ground state's Fermi level lies less than 0.1 eV above a gap of about 0.8 eV, with 2 electrons between them for every 18 atoms, and less than 0.1 eV below a gap of about 0.9 eV, with 2 holes between them for every 18 atoms."]}, "run_times": {"this_property": ["Our DFT code, r²SCAN+rVV10 single point with Bader charges, with its SCF unconverged (36 atoms, 128 k-points, spin-polarised): 55 min on 16 vCPUs (Intel Xeon).", "Our DFT code, r²SCAN+rVV10 single point with Bader charges (36 atoms, 128 k-points, spin-polarised): 61 min on 32 vCPUs (Intel Xeon).", "Together these used 47 vCPU-hours."]}}